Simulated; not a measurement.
{"formula": "P4ON6", "space_group": "Pnnm", "property": "Seebeck coefficient against doping and temperature", "of": {"carriers": "electrons"}, "method": {"name": "Boltzmann equation at a constant relaxation time, on HSE06's bands with spin–orbit coupling, as our own script fitted them to its levels and r²SCAN's", "program": "The DFT code and BoltzTraP2 26.3.1"}, "notes": ["BoltzTraP2 interpolated the bands from 332 k-points that symmetry leaves distinct, and misses further points near the edges by about 2 meV.", "Each mass is that of one parabolic band with as many electrons and the same conductivity or Seebeck coefficient.", "The values without an axis are for grains of all orientations side by side.", "While one sign of carrier conducts, the coefficient depends on how the relaxation time changes with energy, and not on its length. The second set of values has scattering in proportion to the density of states, which in doped crystals missed measurements by more, nearly always falling short, and sometimes had the wrong sign.", "The highest power factor is sought among the dopings of 10¹⁷ to 10²¹ per cm³ that give the coefficient the carriers' own sign, and leave the Fermi level within 0.5 eV of the gap.", "Doping only moves the Fermi level in the static crystal's bands, which is crude at 10²¹ per cm³. Phonon drag and polarons are left out, and whether the crystal can be so doped or so heated isn't calculated.", "The remaining notes are on the crystal's structure and ground state.", "The gap in r²SCAN is typically 20 to 30% too narrow, by our tests."], "caution": "Some of these results are doubtful; see the notes after them.", "structure": {"cell": {"a": 6.115, "b": 6.859, "c": 6.839}, "sites": [["P", "4e", 0, 0, 0.1859], ["P", "4g", 0.2057, 0.36, 0], ["O", "2c", 0, 0.5, 0], ["N", "4g", 0.1021, 0.137, 0], ["N", "8h", 0.1754, 0.8795, 0.2986]], "relaxed_in": "r²SCAN", "starting_structure": "a calculated one from the Materials Project"}, "values": {"net_doping_per_cm3": [1e+18, 1e+19, 1e+20, 1e+21], "seebeck_coefficient_microvolt_per_K": {"300 K": [-562, -364, -173, -44], "600 K": [-641, -443, -248, -84], "900 K": [-689, -491, -294, -118]}, "seebeck_coefficient_with_scattering_by_density_of_states_microvolt_per_K": {"300 K": [-530, -333, -147, -26], "600 K": [-606, -408, -213, -50], "900 K": [-647, -449, -253, -72]}, "seebeck_coefficient_by_axis_microvolt_per_K": {"a": {"300 K": [-562, -364, -173, -43], "600 K": [-640, -441, -246, -79], "900 K": [-684, -486, -290, -108]}, "b": {"300 K": [-559, -361, -170, -29], "600 K": [-631, -433, -237, -69], "900 K": [-677, -479, -282, -111]}, "c": {"300 K": [-563, -365, -174, -48], "600 K": [-644, -446, -252, -90], "900 K": [-695, -497, -300, -123]}}, "conductivity_over_relaxation_time_1e18_per_ohm_m_s": {"300 K": [0.044, 0.43, 4.3, 38], "600 K": [0.042, 0.42, 4.1, 37], "900 K": [0.039, 0.39, 3.9, 35]}, "conductivity_over_relaxation_time_by_axis_1e18_per_ohm_m_s": {"a": {"300 K": [0.036, 0.36, 3.5, 32], "600 K": [0.034, 0.34, 3.4, 30], "900 K": [0.032, 0.32, 3.2, 28]}, "b": {"300 K": [0.025, 0.25, 2.4, 18], "600 K": [0.023, 0.23, 2.2, 17], "900 K": [0.02, 0.2, 2.0, 16]}, "c": {"300 K": [0.07, 0.7, 6.9, 65], "600 K": [0.068, 0.68, 6.8, 65], "900 K": [0.066, 0.66, 6.5, 62]}}, "fermi_level_above_the_conduction_band_bottom_eV": {"300 K": [-0.11, -0.05, 0.03, 0.21], "600 K": [-0.27, -0.15, -0.02, 0.2], "900 K": [-0.44, -0.26, -0.08, 0.18]}, "conductivity_mass_in_electron_masses": {"300 K": [0.65, 0.65, 0.66, 0.73], "600 K": [0.68, 0.68, 0.68, 0.75], "900 K": [0.72, 0.72, 0.72, 0.8]}, "seebeck_mass_in_electron_masses": {"300 K": [1.7, 1.7, 1.6, 1.5], "600 K": [1.6, 1.6, 1.5, 1.5], "900 K": [1.5, 1.5, 1.5, 1.5]}, "highest_power_factor_over_relaxation_time_1e10_W_per_m_K2_s": {"300 K": 13, "600 K": 31, "900 K": 51}, "doping_at_that_power_factor_per_cm3": {"300 K": 1e+20, "600 K": 3e+20, "900 K": 6e+20}, "seebeck_coefficient_at_that_power_factor_microvolt_per_K": {"300 K": -153, "600 K": -151, "900 K": -154}, "gap_of_these_bands_eV": 6.02}, "ground_state": {"method": "r²SCAN", "program": "dft", "energy_above_hull_meV_per_atom": 0, "magnetic_order": "none"}, "notes_on_the_results": {"notes": ["The bands are r²SCAN's, corrected by a fit to HSE06's own levels at 38 k-points. Near the edges the fit misses a point that is left out of it by about 2 meV, on average.", "The bands have a gap of 6.02 eV, against a gap of 5.12 eV in r²SCAN with spin–orbit coupling.", "Within 0.3 eV of their bottom, the conduction bands have minima at a point near k = (0.4, 0.37, 0) (4 valleys). Here k is in the reciprocal axes of the conventional cell. Valleys with a barrier of under 15 meV between them count as one."], "on_the_method": {"known_error": "In our only tests with gaps over 1 eV in r²SCAN, on three oxides and TiCoSb, whose gaps reach 2.2 eV, it fell short of all 14 measured coefficients, typically by a third."}}, "run_times": {"this_property": ["r²SCAN+SOC single point with band energies, 8 runs (22 atoms, 36 k-points): from 9 s (bands at 6 k-points) to 45 s (bands at 82 k-points) on 16 vCPUs (AMD EPYC), summing to 3.6 min.", "Gaussian-process model of a hybrid's correction to the bands, 3 runs: 1 to 2 s each on 4 vCPUs (Intel Xeon), summing to 5 s.", "HSE06+SOC single point with band energies, 3 runs (22 atoms, 3×3×3 k-mesh, light settings): from 2.2 min (bands at 9 k-points) to 3.7 min (bands at 12 k-points) on 16 vCPUs (AMD EPYC), summing to 8.1 min.", "BoltzTraP2, band interpolation and Boltzmann transport (22 atoms, 12 bands, 332 irreducible k-points): 10 s on 4 vCPUs (Intel Xeon).", "BoltzTraP2, band interpolation and search for valleys (22 atoms, 12 bands, 332 irreducible k-points): 8 s on 4 vCPUs (Intel Xeon).", "Together these used 3.1 vCPU-hours."]}}